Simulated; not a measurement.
{"formula": "CrV2O6", "space_group": "C2/m", "property": "plasma frequency and Fermi velocity", "method": {"name": "r²SCAN+U (U = 1 eV on Cr and 1 eV on V)", "program": "The DFT code and BoltzTraP2 26.3.1", "known_error": "In our tests on 28 metals, its plasma frequencies missed the measured ones by 13% in the median and were mostly too high, most of all in the magnets Fe and FeSn, at 1.7 and 2.6 times the measured."}, "notes": ["BoltzTraP2 interpolated the bands from 1593 irreducible k-points. The sums over the Fermi surface are at 300 K, without spin–orbit coupling. The plasma frequency is Drude's, unscreened. All electrons are taken to have one mean free path λ, which isn't calculated. Correlations that make electrons heavier are left out.", "These figures depend on the U, and this method can leave a real Mott insulator metallic.", "These are the figures of the magnetic order that is given, and can change much with that order.", "The remaining notes are on the crystal's structure and ground state.", "r²SCAN+U can choose the wrong magnetic order, or give one to a crystal that really has none."], "caution": "The crystal's structure or ground state is in some doubt; see the notes after the results.", "values": {"plasma_frequency_eV": 1.56, "rms_fermi_velocity_1e5_m_per_s": 2.04, "resistivity_times_mean_free_path_1e-16_ohm_m2": 45.0, "lowest_plasma_frequency_eV": 0.5, "highest_plasma_frequency_eV": 2.52, "resistivity_times_mean_free_path_along_best_axis_1e-16_ohm_m2": 18.6, "resistivity_times_mean_free_path_along_worst_axis_1e-16_ohm_m2": 309, "spin_polarisation_of_current_percent": 100}, "structure": {"cell": {"a": 9.352, "b": 3.469, "c": 6.488, "beta": 115.53}, "sites": [["Cr", "2a", 0, 0, 0], ["V", "4i", 0.1806, 0, 0.6386], ["O", "4i", 0.0258, 0, 0.7152], ["O", "4i", 0.2993, 0, 0.4241], ["O", "4i", 0.3565, 0, 0.8949]], "relaxed_in": "r²SCAN+U (U = 1 eV on Cr and 1 eV on V)", "starting_structure": "a calculated one from the Alexandria database"}, "ground_state": {"method": "r²SCAN+U", "program": "dft", "energy_above_hull_meV_per_atom": 96, "magnetic_order": "ferromagnetic", "kind_of_order_is_decided_in_this_method": false}, "notes_on_the_results": {"notes": ["The plasma frequency is 2.52 eV along b, 0.82 at 17° from the normal to the bc plane and 0.50 at 17° from c, with a root mean square of 1.56.", "The resistivity times λ is 18.6 × 10⁻¹⁶ Ω m² along b, 103 at 17° from the normal to the bc plane and 309 at 17° from c, with a harmonic mean of 45.0.", "The mean plasma frequency is 1.56 eV for the majority spin and 0.00 eV for the minority spin, which add in squares. In these sums the two spins have 0.24 and 0.00 states per eV and atom. With one relaxation time, the current's spin polarisation is 100%, in favour of the majority spin.", "The remaining notes are on the crystal's structure and ground state.", "Another structure of this formula, one built by analogy with a form of CrTa₂O₆, in space group Pc, lies 65 meV per atom below the crystal.", "The magnetic order is undecided, since the lowest states are too close to rank with confidence.", "The crystal comes out as a metal with its U, which suits insulators: a U favours moments, and an order of charges or orbitals that would open a gap can be missed."]}, "run_times": {"this_property": ["r²SCAN+U single point with band energies, 6 runs (9 atoms, 960 k-points, spin-polarised): from 17 s (bands at 239 k-points) to 41 s (bands at 796 k-points) on 16 vCPUs, summing to 2.9 min.", "BoltzTraP2, band interpolation and Boltzmann transport, 3 runs (9 atoms, 3 bands): from 4 s (239 irreducible k-points) to 13 s (1,593 irreducible k-points) on 4 vCPUs (AMD EPYC), summing to 22 s.", "Together these used 48 vCPU-minutes."]}}